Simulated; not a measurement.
{"formula": "Li2La2Ti3O10", "space_group": "I4/mmm", "property": "electronic permittivity and Born charges", "method": {"name": "HSE06 perturbation theory, with the ions held, on the structure from r²SCAN", "program": "dft", "known_error": "In our tests of HSE06 on 19 crystals without moments, the electronic permittivity was typically 2% from the measured one, and at worst 35% too low."}, "notes": ["The indices and the reflectance, at normal incidence, hold well below the gap and above the vibrations, and the polarisability is by Clausius and Mossotti's relation. A single permittivity is a mean over directions, and the single index and the reflectance follow from the mean electronic permittivity. The principal indices are listed lowest first, and the birefringence is their spread.", "Tensors have x along a and y in the plane of a and b, and a Born tensor is that of the atom at its site's listed position, with a row for each direction of the field. An element's sites are numbered in the structure's order.", "The structure's stability wasn't tested in HSE06.", "The remaining notes are on the crystal's structure and ground state.", "The gap in r²SCAN is typically 20 to 30% too narrow, by our tests."], "values": {"electronic_permittivity": 4.63, "refractive_index": 2.15, "principal_refractive_indices": [2.1, 2.175, 2.175], "birefringence": 0.075, "reflectance_below_the_gap": 0.133, "electronic_polarisability_Å3_per_formula_unit": 25.5, "electronic_permittivity_tensor": [[4.73, 0, 0], [0, 4.73, 0], [0, 0, 4.41]], "born_charges_e": [{"site": "Li", "mean": 1.19, "tensor": [[1.03, 0, 0], [0, 1.03, 0], [0, 0, 1.51]]}, {"site": "La", "mean": 4.06, "tensor": [[4.32, 0, 0], [0, 4.32, 0], [0, 0, 3.55]]}, {"site": "Ti1", "mean": 6.04, "tensor": [[6.53, 0, 0], [0, 6.53, 0], [0, 0, 5.08]]}, {"site": "Ti2", "mean": 5.45, "tensor": [[5.58, 0, 0], [0, 5.58, 0], [0, 0, 5.18]]}, {"site": "O1", "mean": -3.03, "tensor": [[-2.09, 0, 0], [0, -5.29, 0], [0, 0, -1.72]]}, {"site": "O2", "mean": -2.81, "tensor": [[-2.46, 0, 0], [0, -2.46, 0], [0, 0, -3.52]]}, {"site": "O3", "mean": -2.22, "tensor": [[-1.33, 0, 0], [0, -1.33, 0], [0, 0, -3.99]]}, {"site": "O4", "mean": -2.83, "tensor": [[-2.13, 0, 0], [0, -4.59, 0], [0, 0, -1.77]]}]}, "structure": {"cell": {"a": 3.851, "c": 26.351}, "sites": [["Li", "4d", 0, 0.5, 0.25], ["La", "4e", 0, 0, 0.4183], ["Ti", "2a", 0, 0, 0], ["Ti", "4e", 0, 0, 0.1591], ["O", "4c", 0, 0.5, 0], ["O", "4e", 0, 0, 0.0731], ["O", "4e", 0, 0, 0.2261], ["O", "8g", 0, 0.5, 0.144]], "relaxed_in": "r²SCAN", "starting_structure": "a calculated one from the Materials Project"}, "ground_state": {"method": "r²SCAN", "program": "dft", "energy_above_hull_meV_per_atom": 15, "magnetic_order": "none"}, "run_times": {"this_property": ["HSE06 single point (17 atoms, 25 k-points): 9 s on 16 vCPUs (AMD EPYC).", "HSE06 DFPT permittivity and Born charges with their ground state (17 atoms, 25 k-points, further k-points of its own for the field's response): 49 s on 16 vCPUs (AMD EPYC).", "Together these used 15 vCPU-minutes."]}}